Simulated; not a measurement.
{"formula": "BiSbTe3", "space_group": "P2/m", "property": "vacancy", "of": {"defect": "Te vacancy", "site": ["Te", "2n", 0.2762, 0.5, 0.3593], "charge": 0}, "method": {"name": "r²SCAN+rVV10 supercell, relaxed in a fixed cell", "program": "dft", "known_error": "In 25 pure metals the vacancy's energy was 0.3 eV from the measured one on average and up to 1.1 eV off, and five vacancies other than O's in compounds with a gap were 0.2 to 1.1 eV too low; no alloy or metallic compound was checked, and of magnetic compounds only two oxides, whose O vacancies were 0.3 and 0.9 eV too high."}, "notes": ["It is in a supercell of 60 atoms that repeats every 11.6 Å.", "In the compound the chemical potential of Te is at most its element's, and wherever it is lower, the vacancy costs less by as much.", "Only the neutral defect was calculated, though in a crystal with a gap a charged one may cost less.", "An element's sites are numbered in the order in which the structure lists them.", "The values leave out spin–orbit coupling.", "The remaining notes are on the crystal's structure and ground state.", "The ground state's two gaps alone don't show whether spin–orbit coupling has inverted the bands.", "Without spin–orbit coupling, the gap in r²SCAN+rVV10 of a compound of Pb, Bi or Po can be far wider than the real one, as it is in PbTe and Bi₂Te₃.", "With spin–orbit coupling a gap in r²SCAN+rVV10 is usually too narrow, unless the bands are inverted, so it needn't be nearer the real one than the gap without."], "structure": {"cell": {"a": 7.521, "b": 4.338, "c": 10.715, "beta": 103.49}, "sites": [["Bi", "2m", 0.3964, 0, 0.1946], ["Sb", "2n", 0.1015, 0.5, 0.8087], ["Te", "1a", 0, 0, 0], ["Te", "1e", 0.5, 0.5, 0], ["Te", "2m", 0.207, 0, 0.6467], ["Te", "2n", 0.2762, 0.5, 0.3593]], "relaxed_in": "r²SCAN+rVV10", "starting_structure": "an ordered model of a disordered alloy, made by putting other elements into a structure from the Materials Project or the Crystallography Open Database and relaxing it with the learned potential PET-OMat"}, "values": {"formation_energy_with_its_atom_put_in_its_element_eV": 1.65, "the_same_with_no_atom_moved_eV": 1.87, "element_as": "trigonal Te (space group P3_121)", "change_of_net_moment_muB": 0.0}, "ground_state": {"method": "r²SCAN+rVV10", "program": "dft", "energy_above_hull_meV_per_atom": 0, "magnetic_order": "none"}, "notes_on_the_results": {"notes": ["Of the sites that DFT relaxed, the cheapest is Te4.", "Relaxing moves the nearest atoms: 1 Sb by 0.21 Å outwards; 2 Bi by 0.33 Å inwards on average. The only distance that shortens by 0.4 Å or more, to under 3.6 Å, is Bi–Bi, from 4.34 to 3.58 Å.", "The crystal's gap in r²SCAN+rVV10 is 0.47 eV, and the vacancy leaves no level deep in it, and no free electrons or holes. Its filled levels lie in the valence band or near it, so any electrons that it frees lie that low, which doesn't rule out a deep donor.", "A learned potential (PET-OMat) gave DFT its first guesses, and found no other low minimum by pushing the atoms around this vacancy. From the undistorted crystal, DFT reached the same energy. Also relaxed: Te3, 0.07 eV higher (its largest move is Bi's 0.37 Å); Te1, 0.42 eV higher (its largest move is Bi's 0.14 Å and its highest filled level lies about 0.2 eV above the valence band); Te2, 0.46 eV higher (its largest move is Bi's 0.16 Å and its highest filled level lies about 0.1 eV above the valence band)."]}, "run_times": {"this_property": ["The learned potential PET-OMat, relaxations of a supercell with a vacancy (59 atoms, 4 defect positions): 60 s on 16 vCPUs (Intel Xeon).", "r²SCAN+rVV10 relaxation in a fixed cell, 7 runs (6 k-points): from 45 s (59 atoms, 6 steps) to 95 s (59 atoms, 9 steps) on 16 vCPUs (AMD EPYC), summing to 9.1 min.", "r²SCAN+rVV10 single point, 19 runs: from 11 s (10 atoms, 144 k-points) to 1.8 min (59 atoms, 24 k-points) on 16 vCPUs (AMD EPYC), summing to 20 min.", "r²SCAN+rVV10 single point (10 atoms, 36 k-points): 7 s on 4 vCPUs (AMD EPYC).", "Together these used 8.0 vCPU-hours.", "Its runs, timed or not, include those on the perfect crystal, but not any shared ones behind its element's energy."]}}